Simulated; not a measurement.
{"formula": "Rb2PbGeO4", "space_group": "Pmmn", "property": "relaxed structure and formation energy", "method": {"name": "r²SCAN", "program": "dft", "known_error": "On oxides and halides in our tests, it missed measured formation enthalpies by 0.07 eV per atom and volumes by 1% on average. Its competing phases and elements may have used any of our builds. Put on one zero, their energies agreed within 0.13 meV per atom in nine of ten, but about one magnetic run in fifty ended in another state."}, "notes": ["A learned potential took the relaxation's first steps, and DFT finished it. No distortion of lower symmetry was looked for, except any that an order of spins or orbitals brings, so the crystal may be unstable against one.", "The values with spin–orbit coupling rest on a further run, with no atom moved. All the others leave it out. In our tests on four compounds of Pb, formation energies lay 0.12 eV per atom below measured enthalpies on average without the coupling, and 0.03 below with it.", "The hull is built from a list of measured and predicted phases of these elements, in the same method. Most of those were relaxed by a learned potential and then loosely by DFT, which in a few left the potential's cell as it was.", "Without spin–orbit coupling, which lowers free atoms of Tl, Pb, Bi and Po, the cohesive energy is too high.", "A label such as O1 counts that element's sites, in the structure's order.", "The formation energy is relative to bcc Rb, fcc Pb, diamond Ge and O₂ molecules.", "Our list of phases has no other structure of this formula, so none was compared.", "The gap in r²SCAN is typically 20 to 30% too narrow, by our tests.", "With spin–orbit coupling a gap in r²SCAN is usually too narrow, so it needn't be nearer the real one than the gap without."], "values": {"formation_energy_eV_per_atom": -1.708, "energy_above_hull_meV_per_atom": 25, "cohesive_energy_eV_per_atom": 4.15, "band_gap_eV": 3.71, "gap_is_direct": true, "least_direct_gap_eV": 3.71, "density_g_per_cm3": 5.54, "volume_Å3_per_atom": 19.28, "magnetic_order": "none", "formation_energy_with_spin_orbit_eV_per_atom": -1.675, "band_gap_with_spin_orbit_eV": 3.44, "least_direct_gap_with_spin_orbit_eV": 3.48, "dimensions_of_bonding": 3, "is_polar": false, "nearest_neighbours_Å": {"Ge–O": 1.75, "Pb–O": 2.18, "Rb–O": 2.89}, "neighbours": {"Rb": "7 O at 2.89 to 3.04 Å [1 more O at 3.66 Å]", "Pb": "4 O (2 at 2.18 and 2 at 2.54 Å, the nearest two 91° apart) [PbO₄, with angles of 91, 96 and 164°]", "Ge": "4 O (2 at 1.75 and 2 at 1.79 Å) [GeO₄ tetrahedron, angles 107 to 117°]", "O1": "1 Ge at 1.75 Å, 1 Pb at 2.54 Å (Ge–O–Pb 140°) and 3 Rb (1 at 2.89 and 2 at 3.04 Å)", "O2": "1 Ge at 1.79 Å, 1 Pb at 2.18 Å (Ge–O–Pb 172°) and 4 Rb (2 at 3.00 and 2 at 3.01 Å)"}, "shortest_distances_of_other_pairs_Å": {"Rb–Ge": 3.41, "Rb–Pb": 3.66, "Rb–Rb": 3.81, "Pb–Ge": 3.96}, "lowest_mixture_of_other_formulas": [{"formula": "Rb2GeO3", "space_group": "Pnma", "share_of_atoms": 0.75, "formation_energy_eV_per_atom": -1.896, "structure_is_by_analogy": true}, {"formula": "PbO", "space_group": "P4/nmm", "share_of_atoms": 0.25, "formation_energy_eV_per_atom": -1.248, "structure_is_from": "the Materials Project"}], "energy_above_that_mixture_meV_per_atom": 25}, "structure": {"origin_choice": 2, "cell": {"a": 5.99, "b": 8.011, "c": 6.429}, "sites": [["Rb", "4e", 0.25, 0.0121, 0.2404], ["Pb", "2a", 0.25, 0.25, 0.7445], ["Ge", "2b", 0.25, 0.75, 0.6586], ["O", "4e", 0.25, 0.5644, 0.801], ["O", "4f", 0.5107, 0.25, 0.5076]], "relaxed_in": "r²SCAN", "before_relaxation": {"source": "a calculated one from the Alexandria database", "space_group": "Pmmn", "origin_choice": 2, "cell": {"a": 6.12, "b": 8.076, "c": 6.584}, "sites": [["Rb", "4e", 0.25, 0.0101, 0.2378], ["Pb", "2a", 0.25, 0.25, 0.7325], ["Ge", "2b", 0.25, 0.75, 0.6634], ["O", "4e", 0.25, 0.5639, 0.8053], ["O", "4f", 0.5131, 0.25, 0.502]]}}, "notes_on_the_results": {"notes": ["Through its 4 O, Pb shares corners with 4 Ge. Through its 4 O, Ge shares corners with 4 Pb. That count leaves out Rb.", "The Rb₂GeO₃ in the mixture lies 2 meV per atom below a measured form, which is in space group P2_1/c (COD 7222595).", "No moments survive from a start with parallel spins.", "The band gap is direct, at the zone-boundary point k = (0.5, 0.5, 0). The conduction bands are as low at a point near k = (0.25, 0, 0), to within 0.01 eV. Here k is in the reciprocal axes of the conventional cell."]}, "run_times": {"relaxation_and_ground_state": ["The learned potential PET-MAD, first guess at the structure, which DFT may not use (16 atoms): 13 s on 4 vCPUs (AMD EPYC).", "r²SCAN single point, 3 runs (16 atoms): from 14 s (144 k-points) to 22 s (36 k-points, spin-polarised) on 4 vCPUs, summing to 54 s.", "r²SCAN relaxation (16 atoms, 36 k-points, 6 steps): 12 s on 4 vCPUs (AMD EPYC).", "r²SCAN single point with band energies (16 atoms, 36 k-points, bands at 55 k-points): 10 s on 16 vCPUs (Intel Xeon).", "r²SCAN single point with band energies, 2 runs (16 atoms, 36 k-points): 9 s (bands at 7 k-points) and 14 s (bands at 23 k-points) on 4 vCPUs.", "r²SCAN+SOC single point with band energies, 2 runs (16 atoms, 24 k-points): 13 s (bands at 13 k-points) and 16 s (with a search for the band edges over many further k-points) on 16 vCPUs.", "Together these used 17 vCPU-minutes."]}}